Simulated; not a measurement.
{"formula": "Ba6Rh2Pd", "space_group": "P-31m", "property": "plasma frequency and Fermi velocity", "method": {"name": "r²SCAN", "program": "The DFT code and BoltzTraP2 26.3.1", "known_error": "In our tests on 28 metals, its plasma frequencies missed the measured ones by 13% in the median and were mostly too high, most of all in the magnets Fe and FeSn, at 1.7 and 2.6 times the measured."}, "notes": ["BoltzTraP2 interpolated the bands from 5075 irreducible k-points. The sums over the Fermi surface are at 300 K, without spin–orbit coupling, averaged over magnetic domains. The plasma frequency is Drude's, unscreened. All electrons are taken to have one mean free path λ, which isn't calculated. Correlations that make electrons heavier are left out.", "These are the figures of the magnetic order that is given, and can change much with that order."], "structure": {"cell": {"a": 7.689, "c": 7.366}, "sites": [["Ba", "6k", 0.3397, 0, 0.2331], ["Rh", "2c", "1/3", "2/3", 0], ["Pd", "1b", 0, 0, 0.5]], "relaxed_in": "r²SCAN", "starting_structure": "a calculated one from the Alexandria database"}, "values": {"plasma_frequency_eV": 1.83, "rms_fermi_velocity_1e5_m_per_s": 3.27, "resistivity_times_mean_free_path_1e-16_ohm_m2": 51.3, "lowest_plasma_frequency_eV": 1.75, "highest_plasma_frequency_eV": 1.98, "resistivity_times_mean_free_path_along_best_axis_1e-16_ohm_m2": 44.2, "resistivity_times_mean_free_path_along_worst_axis_1e-16_ohm_m2": 55.8}, "ground_state": {"method": "r²SCAN", "program": "dft", "energy_above_hull_meV_per_atom": null, "magnetic_order": "antiferromagnetic"}, "notes_on_the_results": {"notes": ["The plasma frequency is 1.75 eV in the ab plane and 1.98 along c, with a root mean square of 1.83. On their own k-mesh, these sums have 0.50 states per eV and atom at the Fermi level.", "The resistivity times λ is 55.8 × 10⁻¹⁶ Ω m² in the ab plane and 44.2 along c, with a harmonic mean of 51.3.", "The remaining notes are on the crystal's structure and ground state.", "Each spin is spread over several atoms or lies between them. The spin density's absolute value adds up to 0.97 μB per formula unit, and the moments within atomic spheres, without their signs, to 0.09. The state that counts as parallel spins has a net moment of 0.97 μB per formula unit. DFT often gives a metal weak moments that the real one lacks, so this one's may not be real."]}, "run_times": {"this_property": ["r²SCAN single point with band energies, 26 runs (18 atoms, 192 k-points, spin-polarised): from 4.1 min (bands at 320 k-points) to 9.9 min (bands at 423 k-points) on 16 vCPUs (Intel Xeon), summing to 2.5 h.", "BoltzTraP2, band interpolation and Boltzmann transport, 5 runs (18 atoms): from 3 s (16 bands, 33 irreducible k-points) to 20 s (18 bands, 1,642 irreducible k-points) on 16 vCPUs (AMD EPYC), summing to 39 s.", "BoltzTraP2, band interpolation and Boltzmann transport (18 atoms, 18 bands, 5,075 irreducible k-points): 55 s on 32 vCPUs (AMD EPYC).", "Together these used 41 vCPU-hours."]}}